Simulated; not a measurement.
{"formula": "SiC", "space_group": "P6_3mc", "property": "point defect", "of": {"defect": "Ba on Si's site", "site": ["Si", "2a", 0, 0, 0]}, "method": {"name": "r²SCAN supercell at one k-point, searched from several starting structures in PBEsol, corrected for its size, and set against HSE06's band edges, with the energies of the states that are stable or nearly so from a larger supercell of 184 atoms", "program": "VASP 6.6.1, with our DFT code for the band edges and the permittivity, and pydefect 0.10.1 for the correction", "known_error": "This sort of defect wasn't checked systematically, but donors' levels deeper than 0.1 eV were 0.4 eV from measured ones on average, and anion vacancies' 0.6 eV; formation energies were 0.5 eV off for Schottky and Frenkel pairs, nearly all in halides, and a like calculation of neutral oxygen vacancies was 0.8 eV off; those tests had no larger supercell."}, "notes": ["Each charge's spin was chosen at a k-point that splits degenerate levels, and in PBEsol unless another came close there, so a higher one may be the true one. Only the nearest neighbours are listed, so longer bonds may be left out. An element's sites are numbered in the order in which the structure lists them. HSE06 often makes so wide a gap too narrow, by a few tenths of an eV or, in the widest, by over 2 eV, so levels may lie further from one edge or both than is given, and one just inside the true gap may be missed. The edges' error also passes into the formation energies of charged states, and of those with a shallow or localised carrier.", "The remaining notes are on the crystal's structure and ground state.", "A crystal with this formula and space group has been made, but this one began from another, predicted structure, and needn't have the same arrangement of atoms.", "The gap in r²SCAN is typically 20 to 30% too narrow, by our tests."], "caution": "Some of these results are doubtful; see the notes after them.", "structure": {"cell": {"a": 3.078, "c": 10.076}, "sites": [["Si", "2a", 0, 0, 0], ["Si", "2b", "1/3", "2/3", 0.2501], ["C", "2a", 0, 0, 0.1874], ["C", "2b", "1/3", "2/3", 0.4381]], "relaxed_in": "r²SCAN", "starting_structure": "a calculated one from the Alexandria database"}, "values": {"host_band_gap_eV": 3.14, "stable_charges": [2, 1, 0, -1, -2], "transition_levels": [{"charges": "+2/+1", "above_valence_band_eV": 0.78, "below_conduction_band_eV": 2.36}, {"charges": "+1/0", "above_valence_band_eV": 1.21, "below_conduction_band_eV": 1.93}, {"charges": "0/-1", "above_valence_band_eV": 1.65, "below_conduction_band_eV": 1.5}, {"charges": "-1/-2", "above_valence_band_eV": 2.05, "below_conduction_band_eV": 1.1}], "formation_energy_with_fermi_level_at_valence_band_top_eV": {"+2": 7.57, "+1": 8.34, "0": 9.55, "-1": 11.2, "-2": 13.25}, "formation_energy_with_fermi_level_in_mid_gap_eV": 9.55, "growth_for_these_energies": {"favours_the_defect": "most", "chemical_potentials_from_elements_at_0_K_eV": {"Ba": -0.54, "Si": -0.52}, "in_equilibrium_with": ["solid BaC₆ from the Materials Project", "solid BaSi from the Materials Project"]}, "unpaired_electrons": {"+2": null, "+1": 3, "0": 2, "-1": 1, "-2": 0}, "capture_of_a_carrier": {"charge_before": -1, "captures": "hole", "zero_phonon_line_eV": 1.65, "relaxation_energy_eV": 0.29, "mean_phonon_energy_meV": 76, "huang_rhys_factor": null, "classical_barrier_to_nonradiative_capture_eV": 1.56, "emission_peak_if_radiative_eV": 1.35, "emission_width_at_300_K_eV": 0.37}}, "ground_state": {"method": "r²SCAN", "program": "our DFT code", "energy_above_hull_meV_per_atom": 0, "magnetic_order": "none"}, "notes_on_the_results": {"notes": ["Charges from +2 to −2 were calculated, in a supercell of 96 atoms whose images lie 10.1 Å apart. There, at one mean-value k-point, away from Γ, VASP relaxed 56 defect structures with PBEsol, and then, with r²SCAN, the best at each charge that the defect held. A relaxation stops, often at its first step in the second functional, once it is predicted to gain under 4 meV more in the first or 8 meV in the second, and that gain is counted. One that runs out of steps may have up to 50 meV left. The size correction (after Kumagai and Oba) uses a static permittivity of 9.8 to 10.4 by axis. Each of two sites of Si had its own search through the charges. The numbers here are for the site Si1, on which the defect costs least in r²SCAN, to within 0.05 eV, at a charge of 0.", "Aligned by the mean electrostatic potential, HSE06's valence-band top lies 0.49 eV below r²SCAN's, and its conduction-band bottom 0.04 eV above r²SCAN's, whose gap is 2.61 eV with the supercell's settings. Unless it is said below, a deep level stays put while those edges move, so its depth changes by that edge's shift.", "With r²SCAN, VASP also relaxed the states that are stable or nearly so in a larger supercell, of 184 atoms whose images lie 13.0 Å apart, and corrected them likewise. That changed their energies by −0.13 eV at +2, −0.17 eV at +1, −0.15 eV at 0, −0.28 eV at −1, −0.19 eV at −1 with the hole trapped and −0.42 eV at −2. The results include those changes, while the structures, the relaxation that follows a capture and any other state's energy are the first cell's. Counting from the valence-band top, the first cell alone gave (+2/+1) at 0.82 eV; (+1/0) at 1.19 eV; (0/−1) at 1.78 eV; (−1/−2) at 2.19 eV. A still larger cell might move (0/−1), (−1/−2) and the formation energy by up to as much again, either way.", "At a charge of −2, it has 4 C at 2.43 to 2.47 Å, where Si had 4 C at 1.88 Å. At a charge of −1, with one unpaired electron and 69% of the atoms' spin on two C and one Ba, it has 4 C at 2.39 to 2.44 Å, where Si had 4 C at 1.88 Å. At a charge of 0, with two unpaired electrons and 71% of the atoms' spin on two C and one Ba, it has 4 C at 2.39 to 2.44 Å, where Si had 4 C at 1.88 Å. At a charge of +1, with three unpaired electrons and 72% of the atoms' spin on four C and one Ba, it has 4 C at 2.40 to 2.44 Å, where Si had 4 C at 1.88 Å. At a charge of +2, with four unpaired electrons and 72% of the atoms' spin on one Ba and four C, it has 4 C at 2.42 Å, where Si had 4 C at 1.88 Å.", "At a charge of −1 the defect can capture a hole from the valence-band top, which frees 1.65 eV. The atoms then move, by 2.6 amu^½ Å in mass-weighted distance, and give 0.29 eV to phonons, so the emission peaks at 1.35 eV. Of that relaxation, 0.09 eV is the correction for the cell's size, mostly for the ions' polarisation beyond it. The motion and its forces are only those within the cell. By the forces that set off that motion, the phonons' mean energy is 76 meV, and so the Huang–Rhys factor is 3.8. That makes the band 0.35 eV wide at half its height in the cold, and 0.37 eV at 300 K. The two states' parabolas cross 1.6 eV up, which is the classical barrier to capture without light. Any error in HSE06's gap passes into these energies. Stiff modes rule the phonons' mean energy, and far softer ones the atoms' motion, so that Huang–Rhys factor can't be trusted. In our tests in GaN, this method's emission peaks were 0.15 to 0.9 eV too low.", "The spin isn't settled, since in the first supercell, with two unpaired electrons the charge of +2 lies only about 0.01 eV higher than with four.", "The levels on the other site are only for information, and are from r²SCAN's energies in the first supercell, counted from HSE06's valence-band top. On Si2 it costs 0.53 eV more in mid-gap, and has (+2/+1) at 0.37 eV; (+1/0) at 1.54 eV; (0/−1) at 1.88 eV; (−1/−2) at 2.53 eV.", "The supercell's shape and volume were held, and the strain around this Ba reaches its images, so the formation energies may be too high or too low.", "The functionals r²SCAN, HSE06 and DD-RSH-CAM agree that this defect can turn positive (a donor level) or negative (an acceptor level), and that it is stable at a charge of +2, +1, 0, −1 and −2. A level counts here however deep it is, and needn't dope the crystal. Of the levels that can be compared, (+2/+1) differs most: r²SCAN, HSE06 and DD-RSH-CAM put it 25%, 17% and 22% of the way up their gaps, and differ by 8% of the gap. These results aren't independent: each hybrid starts from r²SCAN's structures and spins and tries no other charge, and r²SCAN takes HSE06's band edges.", "Across a series of dopants on Si's site in this crystal, r²SCAN, HSE06 and DD-RSH-CAM agree on the trend of the levels that all three give as values. Among 8 dopants, 39 pairs of those levels have the same charges and lie at least 5% of the gap apart in some functional, and all three put 39 of these pairs in the same order. That leaves out any level that one of them doesn't settle, on which they may agree less. On whether a dopant can turn positive, negative, both or neither anywhere in the gap, they agree for 6 of the 8 whose stable charges all three give."]}, "run_times": {"this_property": ["Our DFT code, r²SCAN single point (8 atoms, 192 k-points): 10 s on 4 vCPUs (Intel Xeon).", "Our DFT code, HSE06 single point with band energies (8 atoms, 192 k-points, bands at 2 k-points): 10 s on 16 vCPUs (Intel Xeon).", "Our DFT code, r²SCAN single point with band energies (8 atoms, 300 k-points, bands at 4 k-points): 7 s on 4 vCPUs (Intel Xeon).", "Our DFT code, r²SCAN DFPT Γ-point phonons, permittivity and Born charges with their ground state (8 atoms, 192 k-points, further k-points of its own for the field's response): 13 s on 16 vCPUs (Intel Xeon).", "pydefect, finite-size charge corrections, 75 runs: 2 to 8 s each on 4 vCPUs (AMD EPYC), summing to 3.8 min.", "Its runs, timed or not, include those on the perfect crystal, and any on an element, but not those behind its hull of competing phases."]}}